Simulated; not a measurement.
{"formula": "Fe3Al2Si3", "space_group": "P-1", "property": "point defect", "of": {"defect": "Si vacancy", "site": ["Si", "2i", 0.2752, 0.0411, 0.5322]}, "method": {"name": "HSE06 supercell at one k-point, with the atoms held where r²SCAN left them after a search in PBEsol, and corrected for its size", "program": "VASP 6.6.1, with our DFT code for the band gap and the permittivities, and pydefect 0.10.1 for the correction", "known_error": "Seven anion vacancies' levels were 0.5 eV from measured ones on average."}, "notes": ["Charges from +4 to −4 were calculated, in a supercell of 80 atoms whose images lie 9.9 Å apart. There, at one mean-value k-point, away from Γ, VASP relaxed 14 defect structures with PBEsol, and then, with r²SCAN, the best at each charge that the defect held. A relaxation stops, often at its first step in the second functional, once it is predicted to gain under 4 meV more in the first or 8 meV in the second, and that gain is counted. One that runs out of steps may have up to 50 meV left. The size correction (after Kumagai and Oba) uses a static permittivity of 37 to 49 by axis, from our DFT code's perturbation theory with r²SCAN. That functional gives this crystal a direct gap of only 0.43 eV, so the permittivity is a rough one, from a coarse k-mesh that avoids the points of high symmetry. Of three sites it is on the one that is lowest at a charge of +4, by 1.07 and 1.37 eV in PBEsol. Its other charges were started only there, and on another site its levels may differ.", "HSE06 may make the gap of a non-magnetic compound of Fe far too wide, as it does pyrite's by over 1 eV, so levels may lie nearer one edge or both than is given.", "The remaining notes are on the crystal's structure and ground state.", "In an intermetallic compound, boride, carbide or silicide of a transition metal, the gap in r²SCAN can be too wide as well as too narrow."], "caution": "Some of these results are doubtful; see the notes after them.", "structure": {"cell": {"a": 4.561, "b": 6.27, "c": 7.392, "alpha": 101.84, "beta": 106.79, "gamma": 100.59}, "sites": [["Fe", "2i", 0.0392, 0.2913, 0.4143], ["Fe", "2i", 0.1345, 0.3181, 0.0569], ["Fe", "2i", 0.3645, 0.028, 0.2328], ["Al", "2i", 0.0505, 0.6443, 0.272], ["Al", "2i", 0.4135, 0.6749, 0.0511], ["Si", "2i", 0.1802, 0.9771, 0.8876], ["Si", "2i", 0.2752, 0.0411, 0.5322], ["Si", "2i", 0.4582, 0.587, 0.6521]], "relaxed_in": "r²SCAN", "starting_structure": "a measured one from the Crystallography Open Database"}, "values": {"host_band_gap_eV": 1.0, "stable_charges": null, "transition_levels": [{"charges": "0/-1", "above_valence_band_eV": null, "below_conduction_band_eV": null}, {"charges": "-1/-2", "above_valence_band_eV": null, "below_conduction_band_eV": null}, {"charges": "-2/-3", "above_valence_band_eV": null, "below_conduction_band_eV": null}]}, "ground_state": {"method": "r²SCAN", "program": "our DFT code", "energy_above_hull_meV_per_atom": 0, "magnetic_order": "none"}, "notes_on_the_results": {"notes": ["VASP then ran HSE06 on two of the defect's structures and on the perfect cell, with the atoms held. Those are the states that were stable in r²SCAN or might become so, and the hybrid hasn't tested any other charge. The valence-band top is the perfect cell's highest level, moved by r²SCAN's step from its k-point to the true top, and the gap of 1.0 eV is HSE06's by our DFT code.", "In a hybrid, at least one of this crystal's defects came out stable throughout the gap with its spin spread over many atoms. So the host's own atoms probably take moments in any cell that has spin, which then lies far too low beside those that were run without it. No charge or level here is settled.", "As the Fermi level rises through the gap, the defect's charge seems to go from 0 to −1, then −2, then −3. (0/−1) isn't settled: at a charge of 0, a further hole may well be held like the one before it, but this method can't show by how much. (−1/−2) isn't settled: at a charge of −1, a further hole may well be held like the one before it, but this method can't show by how much. (−2/−3) isn't settled: at a charge of −2, a further hole may well be held like the one before it, but this method can't show by how much. It isn't known whether the defect can turn positive.", "Counting from the valence-band top, the study from r²SCAN's energies, in the same gap, has (0/−1) not settled; (−1/−2) not settled; (−2/−3) not settled; (−3/−4) not settled. Not all of that study's levels are settled.", "At a charge of −3, with one unpaired electron, its 4 nearest Fe (at first 2.20 to 2.47 Å away) move about 0.1 Å outwards, its 2 nearest Si (at first 2.35 Å away) move about 0.3 Å inwards, and its nearest Al (at first 2.63 Å away) moves about 0.2 Å inwards.", "At a charge of −3, HSE06 leaves a force of 0.7 eV/Å, net of any in the perfect cell, on an atom, so that state might gain up to some tenths of an eV by relaxing.", "Not every starting structure settled in the search for a distortion that traps a hole at a charge of −4, so a lower state at a charge of −3 may have been missed."]}, "run_times": {"this_property": ["Our DFT code, r²SCAN single point (16 atoms, 60 k-points): 6 s on 4 vCPUs (AMD EPYC).", "Our DFT code, HSE06 single point with band energies (16 atoms, 96 k-points, bands at 4 k-points): 4.7 min on 16 vCPUs (Intel Xeon).", "Our DFT code, r²SCAN single point with band energies (16 atoms, 112 k-points, bands at 4 k-points): 5 s on 16 vCPUs (AMD EPYC).", "Our DFT code, r²SCAN DFPT permittivity and Born charges with their ground state (16 atoms, 45 k-points): 81 s on 16 vCPUs (AMD EPYC).", "Our DFT code, r²SCAN DFPT Γ-point phonons with their ground state (16 atoms, 45 k-points): 42 s on 16 vCPUs (Intel Xeon).", "pydefect, finite-size charge corrections, 16 runs: 1 to 3 s each on 4 vCPUs (AMD EPYC), summing to 32 s.", "Its runs, timed or not, include those on the perfect crystal, and the semilocal search for the defect's structures."]}}